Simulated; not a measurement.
{"film": "amorphous Ga–Zn oxide (Ga:Zn = 1:2)", "defect": "an oxygen vacancy", "method": "Plane-wave PAW DFT in VASP 6.6.1, with the potentials In_d, Ga_d_GW, Zn, O and H, at 450 eV, in a periodic amorphous cell of about 72 metal atoms, made self-consistent at the one k-point (¼, ¼, ¼). Each run begins with a rough one in PBEsol, which in a charged cell gives a BRMIX warning, as it starts from neutral atoms. Every run is a single point at a structure that r²SCAN relaxed in our DFT code, in a cell that a learned potential had quenched. A defect's structure is a minimum from a search about one site. It needn't be the lowest there, nor its charge the stable one. The cell has one defect for about 100 O, and a uniform background cancels any charge. Its O are matched to the perfect film's by the least movement, which also names any vacant site, and a distance from the defect is from the nearest of that site and its H. r²SCAN and LAK are meta-GGAs, and HSE06 is a screened hybrid. A shift is a core electron's binding energy, as XPS sees it, less its element's mean in the perfect cell. An initial-state shift has no hole, and is that of the depth of r²SCAN's 1s level, for the metals too. A shift with the hole comes from the cost in total energy of taking an electron from one atom's O 1s, In 3d, Ga 2p or Zn 2p shell and out of the cell, while the valence electrons relax, without spin, and the atoms and the other core electrons are held. That cost less the 1s level's depth is set against its mean over eight O, or two atoms of that metal, drawn at random from the perfect cell, and the difference is added to the initial-state shift. A defect's cell is aligned with the perfect one on the levels of the half of the atoms that lie furthest from the defect. The atoms described are any hydroxyl's O, the nearest metal to any H on metal and, where electrons are trapped, the nearby metal or pair of metals whose spheres gain most s electrons in r²SCAN. Beside an H, those must also match the metals that hold the electrons in our DFT code. If that leaves no O or no metal, the most changed one is added, which is that within 4 Å whose 1s level the defect moves most, up or down. In, Ga and Zn count as bonded to O within 2.65, 2.35 and 2.5 Å, and to H within 2.45, 2.2 and 2.25, and H to O within 1.3.", "film's_making": "The film is modelled by 7 cubic, periodic and stoichiometric cells of 156 atoms, with no surface and no hydrogen of their own. A learned potential cooled each from a melt, at 30 K/ps from 1,900 to 700 K, at no pressure. Most compositions were cooled more slowly, but those like this one then tend to crystallise. 1 more of this film's cells was dropped for beginning to crystallise. r²SCAN relaxed the cells to zero pressure, though a cube keeps a shear stress of about 1 GPa, and aged them: it put a vacancy (neutral, and +2) or a proton at each O, or a hydride beside each metal atom, relaxed, undid that and relaxed again, and kept any form that was over 0.04 eV lower with no O–O or metal–metal bond. A wider search can still find lower ones. A sputtered or ALD film isn't made so, and its structure may differ.", "known_errors": "An initial-state shift can have the wrong sign beside a defect: in our first 450 or so defects, r²SCAN's hole added 0.4 to 1.0 eV at a hydroxyl, and took 0.3 to 1.0 eV from a metal with trapped electrons, 0.2 ± 0.1 from a hydride's metal and 0.1 ± 0.2 from an O beside a vacancy. Beside a charged defect that was alone, with no free carriers, the shifts would be roughly 0.2 eV higher for each positive charge and lower for each negative one, which can be 100% of them, and that isn't added. The few drawn atoms leave the zero of the shifts with a hole unsure by about 0.04 eV, or 8% of a shift of 0.5 eV. In five defects' cells, a cutoff of 600 eV or four k-points moved r²SCAN's shifts by at most 0.01 eV, or 2% of their mean size. Between gases, such shifts were within about 5% of those of PySCF with all electrons, though each metal had only two or three gases. No larger cell was tried, and no second code has repeated a film.", "lab_check": "Against hydroxyls' measured O 1s shifts in eight crystalline hydroxides and oxyhydroxides, r²SCAN's were 14% (0.16 eV) off on average, mostly too small, which passes our bar of 25%. LAK's and HSE06's were 12% off. In amorphous InGaZnO₄, ZnGa₂O₄ and ZnAl₂O₄, seven separations of O 1s from a metal's line, less the same in that metal's own oxide, were 92% (0.23 eV) off in r²SCAN, which misses that bar, though the sources themselves scatter by 0.1 to 0.3 eV. The shifts of metal–metal bonds in GaSe and InSe had the right sign and were 33% too small, but are too few for a test. No shift at a vacancy or a hydride was checked.", "series": "XPS shifts: oxygen vacancies in amorphous Ga–Zn oxide (Ga:Zn = 1:2)", "cell": {"name": "cell 5, site 138", "atoms_with_no_defect": "Ga24 Zn48 O84", "side_Å": 12.67, "film's_density_g/cm³": 5.14}, "charge": "0", "metals_about_the_vacant_site_in_the_perfect_film": "GaZn3", "atoms_within_4_Å_of_the_defect_or_described_below,_by_their_numbers_in_this_cell,_xyz_in_Å": "the vacant site: 0.00 0.00 0.00; Zn 27: 1.46 0.14 -0.67; Zn 66: 0.11 -1.00 1.38; Ga 2: -1.53 0.42 -0.85; Zn 30: 0.32 1.95 1.20; O 122: -1.47 2.15 0.39; O 101: 0.30 0.65 2.72; O 75: 1.72 2.21 -0.52; O 150: 1.58 -0.72 -2.39; O 112: -1.74 -1.12 -2.23; O 74: -3.18 -0.15 -0.10; O 130: -1.32 -1.92 2.20; O 145: 3.29 -0.29 0.05; O 115: 1.79 -1.72 2.26; O 141: -1.91 1.68 -2.22; Zn 36: -0.14 -1.44 -3.17; Zn 41: -3.08 -1.95 -1.06; Zn 68: -2.70 2.11 1.83; O 105: 0.73 2.11 -3.22", "atoms": [{"line": "O 1s of atom 130", "is": "the most changed O within 4 Å", "neighbours_(and_how_many_O_each_metal_has)": "Zn at 1.88 Å (4 O), Zn at 1.89 Å (3 O), Zn at 1.91 Å (4 O)", "from_the_defect_Å": 3.21, "in_the_perfect_film": "Zn at 1.86 Å (4 O), Zn at 1.88 Å (4 O), Zn at 1.91 Å (4 O)", "moved_from_there_Å": 0.2, "initial-state_shift_in_r²SCAN_eV": -0.56, "of_which_the_change_from_the_perfect_film_eV": -0.3, "shift_with_the_hole_eV": {"r²SCAN": -0.73, "LAK": -0.73, "HSE06": -0.8}}, {"line": "Ga 2p of atom 2", "is": "a metal with a share of the trapped electrons", "neighbours": "O at 1.90, 1.90, 2.08 and 2.12 Å; nearest metal Zn at 2.85 Å", "from_the_defect_Å": 1.8, "in_the_perfect_film": "O at 1.87, 1.87, 1.90, 2.06 and 2.15 Å; nearest metal Zn at 2.86 Å", "moved_from_there_Å": 0.11, "s_electrons_gained_in_r²SCAN": 0.05, "initial-state_shift_in_r²SCAN_eV": 0.7, "of_which_the_change_from_the_perfect_film_eV": 0.26, "shift_with_the_hole_eV": {"r²SCAN": 0.02, "LAK": 0.08, "HSE06": 0.05}}], "other_atoms_within_4_Å": {"columns": "the atom (and its neighbours), its distance from the defect in Å, its initial-state shift in r²SCAN, and the change in that from the perfect film, in eV", "rows": ["Zn 27 (3 O, was 4 O) 1.61 0.81 0.94", "Zn 66 (3 O, was 4 O) 1.71 0.56 0.33", "Zn 30 (4 O) 2.31 0.48 0.15", "O 122 (GaZn3) 2.63 0.70 0.20", "O 101 (Zn4, was Zn5) 2.81 0.04 -0.21", "O 75 (Ga2Zn2, was Ga2Zn) 2.85 0.43 0.25", "O 150 (Zn4) 2.96 -0.08 -0.01", "O 112 (GaZn3) 3.04 0.17 -0.02", "O 74 (GaZn3) 3.18 0.25 -0.01", "O 145 (GaZn2) 3.30 0.30 -0.06", "O 115 (GaZn3) 3.35 -0.08 -0.27", "O 141 (GaZn3) 3.38 0.04 -0.05", "Zn 36 (4 O) 3.49 -0.18 0.01", "Zn 41 (4 O) 3.80 0.20 -0.06", "Zn 68 (3 O) 3.89 0.95 0.00", "O 105 (GaZn2) 3.92 -0.82 -0.02"]}, "initial-state_shifts_in_r²SCAN_of_the_cell's_83_O": {"mean_change_from_the_perfect_film_of_the_11_within_4_Å_eV": -0.05, "greatest_eV": {"here": 0.81, "at_the_same_sites_in_the_perfect_film": 0.82}, "number_over_+0.8_eV": {"here": 1, "at_the_same_sites_in_the_perfect_film": 1}}, "mean_seconds_for_one_hole_on_16_vCPUs,_with_the_last_two_starting_from_r²SCAN's_orbitals": {"the start in PBEsol": 213, "r²SCAN": 257, "LAK": 261, "HSE06": 1800}, "run_times": ["r²SCAN ground state, with core levels and field gradients, in VASP, 2 runs (155 to 156 atoms): 492 to 606 s each on 16 vCPUs (AMD EPYC, Intel Xeon).", "single points with a core hole in r²SCAN, then LAK, then HSE06, in VASP, 2 runs (155 atoms): 1,961 to 3,105 s each on 16 vCPUs (Intel Xeon).", "LAK ground state, with core levels and field gradients, in VASP (155 atoms): 712 s on 16 vCPUs (AMD EPYC).", "HSE06 ground state, with core levels and field gradients, in VASP (155 atoms): 2,731 s on 16 vCPUs (AMD EPYC)."]}